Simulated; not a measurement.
{"material": "amorphous SiO₂/largely crystalline HfO₂ with an oxide layer of 75% Dy and 25% Ge", "family": "dipole layers between amorphous silica and largely crystalline hafnia", "design": {"dopant": "Ge", "codopant": "Dy", "share": 75}, "added_cations_1e14_per_cm2": {"Dy": 5.44, "Ge": 1.81}, "method": "Learned potentials made this structure. NEP89 quenched the two films, and PET-MAD relaxed them, and then, with every mass set to 25 u, melted the middle of the stack at 5000 K, held it at 3200 K for 4.5 ps, cooled it to 1400 K in 9 ps and then to 100 K, and relaxed it. r²SCAN in our DFT code at 500 eV (PAW, Γ point, dipole correction) then relaxed it for up to 12 steps, towards 0.12 eV/Å. Atoms tagged 0 stayed where the potentials put them, and those tagged 2 moved as one body. The undoped stacks' and crystalline oxides' values were calculated beforehand in our DFT code, with the same PAW files. A threshold shift is the vacuum step of a blank, which is the same stack with a layer of HfO₂, less this stack's. The learned potential is poor for open 4f shells, so it melted Y in place of Dy, and only the DFT relaxation tells the two apart. There Dy is trivalent, with its 4f electrons held in the core, so their levels are left out of the gap.", "check_against_measurements": "This method missed its check: for six elements, differences between mean shifts were 0.32 V off, where 0.25 was allowed and predicting no change gives 0.44. That supports a large change's direction, and not its size. The other quantities are unchecked. Measured with Dy alone, in other stacks: about −0.25 V from a 1 nm cap, of which an unknown share reached the interface (Van Elshocht et al., Journal of Vacuum Science and Technology B 27, 209, 2009). No measured shift was compared for Ge.", "limits": "There is no silicon channel, gate metal or fixed charge, and the layer was put at the interface by hand. The potentials have no explicit long-range electrostatics. PET-MAD's energies favour large dipoles more than r²SCAN's do, so it probably exaggerates differences between layers. The slab's free faces can set its gap. The melt's height is fixed by an assumed volume for each oxide, which the added thickness mostly repeats.", "note": "This is one small glass. Its step scatters from glass to glass by 0.6 to 1.2 V, depending on the layer, so only the mean of many is a prediction. A state's shares are as our DFT code divides it among the atoms, and another division would give other shares.", "caution": "Some of these results are doubtful; see the notes after them.", "zero_of_the_shifts": "The blank only adds HfO₂ to HfO₂, which should shift nothing, yet its vacuum step lies 0.26 ± 0.05 V from that of the stack with no layer, for an unknown cause. So the zero of these shifts is unsure by about that much, and those from the blank were mostly more negative than the measured ones.", "threshold_shift_of_all_cells_V": {"mean": -0.312, "standard_error": 0.073, "cells": 125, "mean_from_the_stack_with_no_layer": -0.043}, "r2SCAN": {"vacuum_step_hafnia_less_silica_eV": -0.327, "slab_gap_eV": 4.047, "highest_filled_state_shares": {"O": 0.95, "Si": 0.0, "Hf": 0.03, "Dy": 0.03, "Ge": 0.0}, "lowest_empty_state_shares": {"O": 0.59, "Si": 0.07, "Hf": 0.22, "Dy": 0.05, "Ge": 0.07}, "threshold_shift_V": -1.061, "largest_force_left_eV_per_angstrom": 0.484, "dopants": {"Dy": {"effective_coordination_number": 5.76, "oxygen_bond_angstrom": 2.264, "share_of_its_oxygens_on_Si": 0.23, "share_of_its_oxygens_on_Hf": 0.77}, "Ge": {"effective_coordination_number": 3.97, "oxygen_bond_angstrom": 1.752, "share_of_its_oxygens_on_Si": 0.14, "share_of_its_oxygens_on_Hf": 0.57}}, "Si_O_Si_bridges": 43, "oxygens_on_one_Si": 10, "O_O_bonds": 0}, "structure_from_the_learned_potentials": {"cell_angstrom": [10.5, 10.5, 29.0], "elements": "O O O Si O O Si Si O O O O O O Si O O Si Si O O O Si O O Si Si Si Si O O O Si Si O O O O O O O O O Si O Si O O O O O O Si Si Si O Si O Si O Si O O Si O Si Si O O O O O O O Hf O O O Hf O O O Hf O O O O Hf Hf Hf O Hf Hf Hf O Hf Hf O Hf O Hf Hf O O O Hf Hf O O O O O Hf O O O Hf O O O Hf Hf O Hf O Hf Hf O O O O O O O O O Hf O O O O O O O Dy Dy Dy O O O O O O O Dy Ge Dy O O O O Dy O Ge O", "tags": "001010111011001110000110000011110101011110001100110011000111111100001100212122211211121222112121112111212212211112122212222121111112221122221212111111111111111111111", "positions_angstrom": [[1.993, 1.491, 8.798], [4.124, 2.274, 7.401], [1.842, 10.004, 17.748], [9.264, 4.665, 5.876], [8.805, 8.945, 9.958], [5.684, 2.677, 5.369], [4.674, 9.387, 9.366], [3.347, 3.344, 11.371], [7.963, 0.869, 10.087], [8.797, 4.752, 7.431], [5.11, 7.508, 12.593], [0.91, 5.835, 9.818], [2.145, 7.383, 7.861], [10.11, 0.345, 8.553], [6.627, 5.571, 10.56], [0.234, 6.805, 12.393], [3.521, 3.389, 9.752], [0.971, 0.713, 7.79], [4.201, 2.12, 5.795], [4.209, 0.537, 5.433], [8.827, 8.846, 5.886], [4.098, 7.957, 9.899], [8.708, 10.322, 9.102], [0.707, 1.694, 6.507], [6.186, 9.282, 5.865], [2.077, 8.446, 6.628], [9.853, 7.606, 6.196], [4.667, 9.713, 6.254], [4.076, 0.575, 11.671], [2.755, 6.691, 11.754], [7.343, 7.014, 10.876], [6.832, 4.907, 9.087], [0.854, 7.152, 8.825], [8.478, 3.388, 11.387], [7.365, 2.613, 7.5], [7.3, 4.528, 11.669], [4.688, 10.034, 7.842], [3.422, 4.64, 16.254], [1.205, 1.196, 16.113], [1.038, 8.154, 10.134], [4.032, 10.124, 12.949], [10.065, 7.369, 7.822], [2.804, 2.816, 5.222], [7.881, 3.848, 8.418], [3.796, 10.419, 10.239], [7.154, 0.751, 11.485], [1.689, 9.894, 7.233], [1.978, 3.761, 7.499], [9.791, 3.622, 12.24], [5.046, 5.747, 10.706], [3.549, 8.567, 5.953], [7.71, 10.076, 7.889], [2.628, 0.499, 16.692], [1.203, 6.841, 11.149], [2.926, 2.761, 8.368], [8.186, 3.61, 5.203], [1.425, 3.113, 6.114], [6.211, 9.234, 9.856], [4.717, 10.442, 14.432], [5.615, 9.164, 14.876], [4.278, 7.077, 11.277], [7.771, 2.102, 12.221], [5.596, 1.174, 11.473], [7.424, 8.621, 10.741], [9.304, 6.249, 5.46], [7.235, 2.443, 5.878], [7.643, 9.903, 6.279], [7.726, 0.898, 5.587], [8.679, 3.332, 9.772], [2.03, 4.071, 11.954], [0.268, 4.088, 5.543], [0.856, 7.983, 5.644], [8.294, 4.849, 23.744], [9.229, 8.348, 20.073], [1.749, 3.097, 23.368], [9.493, 1.561, 20.13], [8.291, 1.35, 23.74], [0.278, 10.098, 21.983], [9.664, 8.347, 22.269], [1.835, 1.288, 19.869], [4.343, 9.852, 18.091], [0.276, 3.099, 21.981], [6.106, 7.251, 14.466], [9.287, 4.812, 20.171], [7.036, 1.516, 19.648], [3.001, 10.104, 21.785], [3.952, 6.856, 18.02], [1.75, 10.098, 23.37], [1.75, 6.596, 23.364], [7.001, 6.597, 23.372], [3.672, 4.88, 19.965], [3.151, 2.898, 19.475], [4.416, 8.349, 22.267], [5.493, 8.158, 18.246], [3.044, 8.35, 23.736], [8.335, 10.29, 19.65], [8.289, 6.522, 19.614], [4.206, 8.328, 20.133], [6.997, 3.097, 23.369], [9.076, 1.36, 15.214], [8.182, 3.166, 19.566], [1.486, 4.977, 16.706], [0.601, 1.348, 23.796], [6.782, 9.694, 18.613], [3.044, 4.847, 23.735], [9.664, 1.348, 22.269], [2.913, 10.045, 19.641], [5.853, 8.351, 23.797], [5.526, 3.096, 21.979], [1.341, 6.348, 18.2], [9.602, 10.274, 18.152], [3.413, 1.604, 17.566], [5.49, 1.076, 18.35], [3.003, 6.599, 21.781], [7.462, 4.765, 18.274], [5.528, 6.599, 21.982], [4.411, 1.347, 22.269], [0.603, 4.85, 23.794], [5.045, 3.103, 18.628], [8.252, 10.098, 21.786], [6.999, 10.098, 23.369], [9.662, 4.848, 22.269], [8.294, 8.348, 23.742], [0.889, 2.82, 13.072], [0.603, 8.345, 23.795], [2.79, 6.754, 19.632], [8.152, 5.676, 16.462], [4.317, 1.16, 20.146], [8.917, 7.04, 17.761], [6.414, 6.909, 19.456], [3.421, 10.441, 15.432], [8.251, 6.598, 21.786], [0.278, 6.597, 21.975], [5.852, 4.848, 23.794], [8.046, 6.791, 14.65], [1.621, 8.456, 19.813], [4.415, 4.847, 22.265], [5.85, 1.347, 23.795], [2.997, 3.093, 21.782], [3.043, 1.349, 23.745], [10.04, 5.375, 15.98], [8.248, 3.101, 21.785], [1.606, 3.533, 18.228], [5.53, 10.099, 21.976], [0.223, 8.392, 18.089], [3.146, 5.185, 14.038], [5.06, 5.01, 17.631], [7.544, 3.774, 15.537], [10.45, 9.158, 15.361], [1.812, 6.46, 15.144], [2.977, 1.78, 11.822], [6.231, 6.872, 16.595], [4.494, 3.79, 12.396], [7.401, 9.704, 12.025], [0.408, 1.566, 18.322], [0.03, 0.356, 15.032], [6.152, 3.319, 13.706], [5.374, 5.381, 14.409], [9.06, 2.72, 17.737], [0.547, 0.889, 13.454], [6.667, 1.439, 16.795], [10.384, 7.112, 14.455], [1.441, 3.746, 14.635], [8.084, 2.268, 16.326], [5.412, 1.396, 14.3]]}, "structure_after_r2SCAN": {"cell_angstrom": [10.5, 10.5, 29.0], "elements": "O O O Si O O Si Si O O O O O O Si O O Si Si O O O Si O O Si Si Si Si O O O Si Si O O O O O O O O O Si O Si O O O O O O Si Si Si O Si O Si O Si O O Si O Si Si O O O O O O O Hf O O O Hf O O O Hf O O O O Hf Hf Hf O Hf Hf Hf O Hf Hf O Hf O Hf Hf O O O Hf Hf O O O O O Hf O O O Hf O O O Hf Hf O Hf O Hf Hf O O O O O O O O O Hf O O O O O O O Dy Dy Dy O O O O O O O Dy Ge Dy O O O O Dy O Ge O", "tags": "001010111011001110000110000011110101011110001100110011000111111100001100212122211211121222112121112111212212211112122212222121111112221122221212111111111111111111111", "positions_angstrom": [[1.993, 1.491, 8.798], [4.124, 2.274, 7.401], [1.401, 10.528, 17.48], [9.264, 4.665, 5.876], [8.757, 8.902, 9.944], [5.684, 2.677, 5.369], [4.626, 9.346, 9.317], [3.074, 3.314, 11.325], [7.986, 0.842, 10.081], [8.797, 4.752, 7.431], [5.003, 7.724, 12.304], [0.885, 5.82, 9.768], [2.145, 7.383, 7.861], [10.11, 0.345, 8.553], [6.498, 5.572, 10.449], [0.099, 6.734, 12.299], [3.477, 3.416, 9.74], [0.971, 0.713, 7.79], [4.201, 2.12, 5.795], [4.209, 0.537, 5.433], [8.827, 8.846, 5.886], [3.965, 7.921, 9.701], [8.717, 10.292, 9.103], [0.707, 1.694, 6.507], [6.186, 9.282, 5.865], [2.077, 8.446, 6.628], [9.853, 7.606, 6.196], [4.667, 9.713, 6.254], [4.082, 0.57, 11.571], [2.67, 6.673, 11.688], [7.299, 6.953, 10.833], [6.787, 4.922, 8.991], [0.854, 7.152, 8.825], [8.282, 3.436, 11.405], [7.365, 2.613, 7.5], [6.957, 4.431, 11.562], [4.688, 10.034, 7.842], [3.177, 5.214, 16.137], [0.923, 1.611, 15.782], [0.982, 8.148, 10.13], [4.028, 10.102, 12.837], [10.065, 7.369, 7.822], [2.804, 2.816, 5.222], [7.881, 3.848, 8.418], [3.743, 10.352, 10.188], [7.138, 0.742, 11.45], [1.689, 9.894, 7.233], [1.978, 3.761, 7.499], [9.396, 4.012, 12.376], [4.929, 5.777, 10.571], [3.549, 8.567, 5.953], [7.71, 10.076, 7.889], [2.381, 0.887, 16.452], [1.111, 6.809, 11.11], [2.926, 2.761, 8.368], [8.186, 3.61, 5.203], [1.425, 3.113, 6.114], [6.152, 9.134, 9.807], [4.435, 10.666, 14.329], [5.226, 9.411, 15.058], [4.15, 7.102, 11.097], [7.711, 2.093, 12.194], [5.592, 1.152, 11.314], [7.362, 8.571, 10.71], [9.304, 6.249, 5.46], [7.235, 2.443, 5.878], [7.643, 9.903, 6.279], [7.726, 0.898, 5.587], [8.614, 3.366, 9.81], [1.572, 3.822, 11.625], [0.268, 4.088, 5.543], [0.856, 7.983, 5.644], [7.862, 5.435, 23.358], [8.749, 8.912, 19.658], [1.318, 3.682, 22.982], [9.113, 2.09, 19.749], [7.86, 1.936, 23.354], [-0.154, 10.684, 21.597], [9.233, 8.933, 21.883], [1.442, 1.858, 19.537], [3.838, 10.47, 17.532], [-0.156, 3.685, 21.595], [5.869, 7.547, 14.205], [8.868, 5.416, 19.798], [6.648, 2.104, 19.259], [2.569, 10.69, 21.399], [3.537, 7.585, 17.607], [1.318, 10.683, 22.984], [1.319, 7.182, 22.978], [6.569, 7.183, 22.986], [3.33, 5.508, 19.556], [2.744, 3.46, 19.134], [3.984, 8.935, 21.881], [5.105, 8.783, 17.513], [2.613, 8.935, 23.35], [7.876, 10.859, 19.259], [7.796, 7.09, 19.232], [3.774, 8.971, 19.764], [6.565, 3.683, 22.983], [8.825, 1.732, 14.955], [7.857, 3.704, 19.228], [1.202, 5.508, 16.48], [0.17, 1.934, 23.41], [6.255, 10.266, 18.296], [2.613, 5.433, 23.349], [9.232, 1.933, 21.883], [2.489, 10.587, 19.314], [5.421, 8.937, 23.411], [5.094, 3.682, 21.593], [0.964, 6.918, 17.89], [9.13, 10.834, 17.751], [3.013, 2.188, 17.196], [5.068, 1.679, 17.991], [2.571, 7.185, 21.395], [7.054, 5.231, 17.959], [5.097, 7.185, 21.596], [3.98, 1.933, 21.883], [0.172, 5.436, 23.408], [4.638, 3.649, 18.331], [7.82, 10.684, 21.4], [6.568, 10.684, 22.983], [9.23, 5.434, 21.883], [7.863, 8.933, 23.356], [0.486, 3.132, 13.119], [0.172, 8.931, 23.409], [2.408, 7.399, 19.262], [7.85, 6.024, 16.147], [3.915, 1.687, 19.764], [8.547, 7.477, 17.406], [5.931, 7.476, 18.848], [2.998, 10.839, 15.07], [7.819, 7.184, 21.4], [-0.153, 7.183, 21.589], [5.42, 5.433, 23.408], [7.784, 7.146, 14.342], [1.167, 9.017, 19.506], [3.984, 5.433, 21.879], [5.418, 1.933, 23.409], [2.566, 3.679, 21.396], [2.611, 1.935, 23.358], [9.763, 5.806, 15.707], [7.816, 3.687, 21.399], [1.187, 4.064, 17.963], [5.099, 10.684, 21.59], [-0.232, 8.916, 17.765], [2.927, 5.547, 13.959], [4.756, 5.67, 17.631], [7.356, 4.151, 15.149], [10.12, 9.493, 15.228], [1.557, 6.932, 14.909], [3.018, 1.75, 11.743], [5.938, 7.186, 16.239], [4.017, 4.027, 12.421], [7.336, 9.674, 11.989], [0.068, 2.057, 17.944], [-0.247, 0.667, 14.818], [5.829, 3.562, 13.549], [5.184, 5.686, 14.14], [8.763, 3.289, 17.385], [0.226, 1.153, 13.208], [6.336, 1.981, 16.478], [10.121, 7.473, 14.234], [1.258, 4.192, 14.515], [7.828, 2.679, 16.024], [5.172, 1.573, 14.09]]}, "notes_on_the_results": {"known_limit": "Where our DFT code holds a lanthanide's 4f shell in the core, it uses pslibrary's PAW files with an added f projector. That projector was set by agreement with VASP, so a repeat in VASP isn't wholly independent. "}, "run_times": ["melt and quench of 2 cells with the learned potential PET-MAD, 64 runs (165 atoms): 2,456 to 5,057 s each on 4 vCPUs (AMD EPYC, Intel Xeon).", "r²SCAN relaxation in our DFT code, 128 runs (165 atoms): 150 to 1,393 s each on 16 vCPUs (AMD EPYC, Intel Xeon).", "HSE06 single point in our DFT code, 3 runs (165 atoms): 461 to 1,679 s each on 16 vCPUs (AMD EPYC, Intel Xeon)."]}